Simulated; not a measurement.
{"title": "First ligand exchange, on TiN(111), with a full layer of O in the places of the next N, and H on one O in three: SiH₃(NiPr₂) binds at O–H and loses NiPr₂ as HNiPr₂", "sort": "first ligand exchange", "process": "Steps of this sort occur in a precursor's half-cycle of atomic layer deposition. These molecules and this surface are one of many combinations that were calculated for comparison, and need not be a working process.", "equation": "O–H* + SiH₃(NiPr₂) → O–SiH₃* + HNiPr₂", "notation": "A star marks what is bound to the surface. NiPr₂ is diisopropylamido.", "surface": "TiN(111), with a full layer of O in the places of the next N, and H on one O in three", "molecules": ["SiH₃(NiPr₂), (diisopropylamino)silane (DIPAS)", "HNiPr₂, diisopropylamine"], "series": [{"series": "on several surfaces: SiH₃(NiPr₂) binds at X–H and loses NiPr₂ as HNiPr₂", "what_changes": "the surface", "here": "TiN(111), with a full layer of O in the places of the next N, and H on one O in three"}], "method": {"slab": "The slab was cut from the bulk crystal, with 7 atomic layers, of which 4 are Ti. The lowest 3 are held at the bulk's places. A held layer of O covers its back. The cell has r²SCAN+rVV10's own lattice constants. The full, ordered layer is an idealised ending. For this record DFT relaxed all but the 48 held atoms of the slab's 112 (Ti₄₈N₃₆H₄O₂₄), in a periodic cell of 10.35 by 10.35 Å at 120° (0.93 nm²) that is 27.5 Å high.", "dft": "Plane-wave PAW DFT in our DFT code, with a cutoff of 540 eV (around which the plane waves fade out), a 3×3 mesh of k-points shifted from Γ by 0.5 and 0.5 of a step, Gaussian smearing of 0.2 eV and a dipole correction. Each gas is one molecule in a box, at the same cutoff. Structures were converged on r²SCAN+rVV10's own forces, to 0.03 eV/Å unless a doubt says otherwise, by our optimiser, in which a learned potential only chooses the next point. Each energy is then a single point with a search for lower electronic states, magnetic ones included. The values in rev-vdW-DF2 and RPBE are such single points on r²SCAN+rVV10's structures, and not those methods' own minima or saddles. RPBE has no dispersion term, so can put a state that dispersion binds, as it does a large adsorbed molecule, far too high.", "search": "Paths were searched with the potential PET-MAD (PET-MAD-S 1.6, learned from r²SCAN without spin), with D3(BJ) added. From 2 choices of reacting atoms it relaxed 224 poses with the bonds half made, tried to climb from 44 of them to saddles, and drove the bonds from 20 other starts, and found 14 paths, repeats included. The choices were of these sorts: at an OH bonded to three Ti, with that group's own hydrogen; at an O atom bonded to three Ti, with the proton of a neighbour, an OH bonded to three Ti. A second learned potential made 137 further searches for saddles and relaxed 200 poses of the adsorbed gas. The path that is given began as the second potential's proposal. 3 of the lowest paths were then tried in DFT. The record gives one that runs downhill from the gas if there is one, and otherwise the lowest, preferring those without side reactions. Each saddle has a negative curvature in DFT, and was followed down on both sides. A lower path, or another reaction altogether, may exist. Any barrier between the gas and the path's start wasn't searched for in DFT.", "zero_point_terms": "They are harmonic, from the vibrations of 17 atoms at and around the reacting bonds, with all the others held. Each is for r²SCAN+rVV10's own states, and needn't suit a method whose value is between others. None is given for a value whose free molecule isn't wholly among those atoms.", "warnings": "The optimiser's points go through the program's interface for dynamics, which can warn of a trajectory's energy whenever the search jumps to an unrelated structure. A real change of electronic state at a given structure shows against its single point, and is then listed as a doubt."}, "known_errors": ["This sort of step missed our check against measurements. Against 4 measured apparent activation energies, of silanes with silica's OH and of water with Al–CH₃, with zero-point terms added, r²SCAN+rVV10 was off by 0.27 eV on average (31% of their mean size), and too low in 2. On the same structures the error was 0.26 eV (30%) in HSE06-D3(BJ), 0.28 eV (33%) in rev-vdW-DF2, 0.48 eV (56%) in RPBE. Of 5 differences over 0.3 eV between those cases, r²SCAN+rVV10 had the right sign in 3, and was off by 0.45 eV (55%) on average. One reference was measured in supercritical CO₂, and one is our slope through two measured rates. No barrier of a metal precursor, or on a nitride, was checked. As a rough test of energies, one molecule's ligand exchanges in r²SCAN+rVV10 released this share of a whole cycle's measured heat, which includes the film's condensation: 72% for Al₂O₃.", "In 97 random steps of this kind, searched with one potential, a second search with twice the tries found a path more than 0.1 eV lower, or one with no barrier, in 16, where barriers averaged 0.9 eV. Three slower ones hadn't ended, and neither search can find a mechanism that wasn't among its routes.", "On our structures, mostly of non-metals, VASP's single points repeated 133 of r²SCAN+rVV10's barriers to 0.008 eV on average (1% of their mean size), and 159 reaction energies to 0.012 eV (1%). A finer k-mesh moved such values by under 0.01 eV on average (under 1%), and by 0.17 eV at most.", "Energies are electronic ones, extrapolated to no smearing, with no zero-point, thermal or entropy terms and no spin–orbit coupling. They hold for this slab and coverage, and the slab's size wasn't varied for this case."], "reacting_bonds": {"site_and_mechanism": "at an O atom bonded to three Ti, with the proton of a neighbour, an OH bonded to three Ti", "bonds_to_form": ["H94–N120", "Si113–O95"], "bonds_to_break": ["O93–H94"], "bonds_free_to_break_or_stay": ["Si113–N120"]}, "outcome": "Three saddles were found on the path. The path's largest rise is from intermediate 3 to the products apart.", "values": [{"quantity": "barrier", "definition": "The energy of saddle 3 less that of the path's start. It's the path's largest rise from a minimum to a later saddle.", "eV": {"r²SCAN+rVV10": 0.37, "rev-vdW-DF2": 0.45, "RPBE": 0.77}, "agreement": "The slab's 2 methods with dispersion span 0.08 eV, or 22% of r²SCAN+rVV10's value.", "zero_point_term_to_add_eV": {"r²SCAN+rVV10": 0.07}}, {"quantity": "saddle's energy from the gas", "definition": "The energy of saddle 3 less that of the reactants apart. It's negative where the saddle lies below the gas's level.", "eV": {"r²SCAN+rVV10": -0.59, "rev-vdW-DF2": -0.43, "RPBE": 1.15}, "agreement": "The slab's 2 methods with dispersion agree on the sign, and span 0.16 eV, or 27% of r²SCAN+rVV10's value. RPBE, without dispersion, has the opposite sign to r²SCAN+rVV10."}, {"quantity": "reverse barrier", "definition": "The energy of saddle 3 less that of intermediate 3. It's the largest such rise on the way back from the path's end.", "eV": {"r²SCAN+rVV10": 0.68, "rev-vdW-DF2": 0.72, "RPBE": 1.19}, "agreement": "The slab's 2 methods with dispersion span 0.04 eV, or 6% of r²SCAN+rVV10's value.", "zero_point_term_to_add_eV": {"r²SCAN+rVV10": 0.03}}, {"quantity": "largest rise", "definition": "Each method's own largest rise from one state to a later one, between the reactants and the products, among the states that it calculated. In r²SCAN+rVV10 it's from intermediate 3 to the products apart.", "eV": {"r²SCAN+rVV10": 0.59, "rev-vdW-DF2": 0.52, "RPBE": 1.15}, "agreement": "The slab's 2 methods with dispersion span 0.07 eV, or 12% of r²SCAN+rVV10's value."}, {"quantity": "adsorption energy", "definition": "The energy of the path's start less that of the reactants apart. It's negative where the gas binds, before it reacts. Only places near the reacting sites were searched.", "eV": {"r²SCAN+rVV10": -0.97, "rev-vdW-DF2": -0.87, "RPBE": 0.38}, "agreement": "The slab's 2 methods with dispersion agree on the sign, and span 0.10 eV, or 10% of r²SCAN+rVV10's value. RPBE, without dispersion, has the opposite sign to r²SCAN+rVV10."}, {"quantity": "reaction energy", "definition": "The energy of the products apart less that of the reactants apart. It's negative where the step releases energy. The surface after was relaxed from this path's end, and may not be in its lowest form.", "eV": {"r²SCAN+rVV10": -0.68, "rev-vdW-DF2": -0.63, "RPBE": -0.43}, "agreement": "The slab's 2 methods with dispersion agree on the sign, and span 0.05 eV, or 7% of r²SCAN+rVV10's value. RPBE, without dispersion, has the same sign as r²SCAN+rVV10."}, {"quantity": "reaction energy to the lowest product found", "definition": "The same equation's energy, to the lowest product of a separate search over sites and conformers, which a learned potential proposed and DFT relaxed. No path to that product was calculated. This case's series take this value. Its route or site, before it relaxed: at an OH bonded to three Ti, with that group's own hydrogen. In it O93 is bonded to Si113, Ti82, Ti83 and Ti79; Si113 is bonded to H115, H114, H116 and O93.", "eV": {"r²SCAN+rVV10": -0.77, "rev-vdW-DF2": -0.74, "RPBE": -0.56}, "agreement": "The slab's 2 methods with dispersion agree on the sign, and span 0.03 eV, or 4% of r²SCAN+rVV10's value. RPBE, without dispersion, has the same sign as r²SCAN+rVV10."}, {"quantity": "reaction energy before anything leaves", "definition": "The energy of the path's end less that of the reactants apart.", "eV": {"r²SCAN+rVV10": -1.26, "rev-vdW-DF2": -1.14, "RPBE": 0.0}, "agreement": "The slab's 2 methods with dispersion agree on the sign, and span 0.12 eV, or 10% of r²SCAN+rVV10's value."}, {"quantity": "desorption energy of what leaves", "definition": "The energy of the products apart less that of the path's end. It includes the surface's relaxation afterwards, and no barrier to it was searched for.", "eV": {"r²SCAN+rVV10": 0.58, "rev-vdW-DF2": 0.51, "RPBE": -0.43}, "agreement": "The slab's 2 methods with dispersion agree on the sign, and span 0.07 eV, or 12% of r²SCAN+rVV10's value. RPBE, without dispersion, has the opposite sign to r²SCAN+rVV10."}], "rate_constants": {"about": "log₁₀ of rates in s⁻¹ over one saddle at one site, by harmonic transition-state theory. Each takes its method's energies, and r²SCAN+rVV10's quantum vibrations of the atoms that the zero-point terms cover, with those under 50 cm⁻¹ raised to that. The spread is that of the methods with dispersion. It isn't the whole error, since tunnelling, other paths, anharmonic motion and the other atoms' entropy are left out. None is given where a barrier is too low for the theory, or from a molecule that the method binds by under 3kT. They haven't been checked against measurements, and aren't rates of growth or etching.", "tables": [{"of": "From the path's start over saddle 3. The molecule can desorb instead, so this doesn't rank gases by how readily they react. Another stretch of the step rises by more than this barrier, so the whole step can be slower.", "rates": [{"celsius": 100, "log10_per_second": {"r²SCAN+rVV10": 6.5, "rev-vdW-DF2": 5.5, "RPBE": null}, "spread_in_decades": 1.0}, {"celsius": 200, "log10_per_second": {"r²SCAN+rVV10": 7.8, "rev-vdW-DF2": 7.0, "RPBE": null}, "spread_in_decades": 0.8}, {"celsius": 300, "log10_per_second": {"r²SCAN+rVV10": 8.6, "rev-vdW-DF2": 8.0, "RPBE": null}, "spread_in_decades": 0.6}, {"celsius": 400, "log10_per_second": {"r²SCAN+rVV10": 9.2, "rev-vdW-DF2": 8.6, "RPBE": null}, "spread_in_decades": 0.6}]}, {"of": "Backwards from intermediate 3 over saddle 3. The molecule can desorb instead, so this doesn't rank gases by how readily they react.", "rates": [{"celsius": 100, "log10_per_second": {"r²SCAN+rVV10": 2.3, "rev-vdW-DF2": 1.8, "RPBE": null}, "spread_in_decades": 0.5}, {"celsius": 200, "log10_per_second": {"r²SCAN+rVV10": 4.3, "rev-vdW-DF2": 3.9, "RPBE": null}, "spread_in_decades": 0.4}, {"celsius": 300, "log10_per_second": {"r²SCAN+rVV10": 5.6, "rev-vdW-DF2": 5.3, "RPBE": null}, "spread_in_decades": 0.3}, {"celsius": 400, "log10_per_second": {"r²SCAN+rVV10": 6.5, "rev-vdW-DF2": 6.2, "RPBE": null}, "spread_in_decades": 0.3}]}]}, "notes": ["Where two minima follow each other on the path, the saddle between them wasn't located. They can differ in conformation or in bonding."], "states": {"about": "All of these are r²SCAN+rVV10's, unless a key names another method. An atom's number is its place in the cell, and a bonded neighbour is any atom within about 1.3 times the sum of the covalent radii, which at a saddle can be a mere contact. Energies count from the surface before the step, with any arriving gas far away. An imaginary wavenumber is from DFT's curvature along a direction that the optimiser's model gave, so its size is a lower limit. Stiff vibrations are the harmonic ones above 1300 cm⁻¹, of the atoms around the reacting bonds alone. Where a molecule has no bound empty level, its LUMO is a state of its box. The dipole is the whole cell's, and is positive where its positive end is on top.", "in_order": [{"state": "the surface before the step", "is": "a minimum", "lengths_Å": {"O93–H94": 0.96}, "stiff_vibrations_per_cm": [3809], "bonded_neighbours_Å": {"O93": "H94 0.96, Ti83 2.13, Ti82 2.13, Ti79 2.13", "H94": "O93 0.96", "O95": "Ti80 1.97, Ti83 1.97, Ti75 1.97"}, "bader_charges_e": {"O93": -1.31, "H94": 0.61, "O95": -1.23}, "work_function_eV": 3.53, "dipole_e_Å": 1.23}, {"state": "the arriving gas", "is": "a molecule of SiC₆H₁₇N", "lengths_Å": {"Si113–N120": 1.72}, "stiff_vibrations_per_cm": [1375, 1408, 2146, 2210, 2216, 3000, 3030], "bonded_neighbours_Å": {"Si113": "H115 1.48, H116 1.48, H114 1.49, N120 1.72", "N120": "C118 1.47, C121 1.47, Si113 1.72"}, "bader_charges_e": {"Si113": 2.9, "N120": -1.54}, "homo_lumo_gap_eV": {"r²SCAN+rVV10": 4.97}}, {"state": "the path's start", "is": "a minimum", "energy_eV": -0.97, "lengths_Å": {"H94–N120": 1.69, "Si113–O95": 3.28, "O93–H94": 1.02, "Si113–N120": 1.76}, "bonded_neighbours_Å": {"O93": "H94 1.02, Ti79 2.11, Ti82 2.11, Ti83 2.11", "H94": "O93 1.02", "O95": "Ti75 1.97, Ti80 1.97, Ti83 1.97", "Si113": "H115 1.48, H116 1.48, H114 1.49, N120 1.76", "N120": "C121 1.49, C118 1.51, Si113 1.76"}, "bader_charges_e": {"O93": -1.34, "H94": 0.62, "O95": -1.23, "Si113": 2.88, "N120": -1.48, "sum over the atoms from the gas": 0.08}, "work_function_eV": 3.24, "dipole_e_Å": 1.37}, {"state": "saddle 1", "is": "a saddle", "energy_eV": -0.89, "lengths_Å": {"H94–N120": 1.29, "Si113–O95": 3.12, "O93–H94": 1.23, "Si113–N120": 1.8}, "angles_deg": {"O93–H94–N120": 175, "Si113–N120–H94": 104, "N120–Si113–O95": 99}, "imaginary_wavenumber_per_cm": 782, "bonded_neighbours_Å": {"O93": "H94 1.23, Ti79 2.07, Ti82 2.08, Ti83 2.08", "H94": "O93 1.23, N120 1.29", "O95": "Ti75 1.97, Ti80 1.98, Ti83 1.98", "Si113": "H115 1.47, H116 1.47, H114 1.49, N120 1.80", "N120": "H94 1.29, C121 1.51, C118 1.53, Si113 1.80"}, "bader_charges_e": {"O93": -1.31, "H94": 0.57, "O95": -1.25, "Si113": 2.88, "N120": -1.43}, "work_function_eV": 2.63, "dipole_e_Å": 1.69}, {"state": "intermediate 1", "is": "a minimum", "energy_eV": -0.94, "lengths_Å": {"H94–N120": 1.1, "Si113–O95": 3.04, "O93–H94": 1.5, "Si113–N120": 1.83}}, {"state": "saddle 2", "is": "a saddle", "energy_eV": -0.87, "lengths_Å": {"H94–N120": 1.04, "Si113–O95": 2.32, "O93–H94": 1.84, "Si113–N120": 1.86}, "angles_deg": {"O93–H94–N120": 150, "Si113–N120–H94": 107, "N120–Si113–O95": 88}, "imaginary_wavenumber_per_cm": 41, "bonded_neighbours_Å": {"O93": "Ti79 1.99, Ti82 2.01, Ti83 2.01", "H94": "N120 1.04", "O95": "Ti83 2.03, Ti80 2.04, Ti75 2.06", "Si113": "H115 1.47, H116 1.47, H114 1.50, N120 1.86", "N120": "H94 1.04, C121 1.53, C118 1.54, Si113 1.86"}, "bader_charges_e": {"O93": -1.28, "H94": 0.48, "O95": -1.32, "Si113": 2.89, "N120": -1.32}, "work_function_eV": 2.53, "dipole_e_Å": 1.74}, {"state": "intermediate 2", "is": "a minimum", "energy_eV": -0.89, "lengths_Å": {"H94–N120": 1.03, "Si113–O95": 1.99, "O93–H94": 1.99, "Si113–N120": 1.89}}, {"state": "saddle 3", "is": "a saddle", "energy_eV": -0.59, "lengths_Å": {"H94–N120": 1.02, "Si113–O95": 1.84, "O93–H94": 2.11, "Si113–N120": 2.03}, "angles_deg": {"O93–H94–N120": 133, "Si113–N120–H94": 105, "N120–Si113–O95": 88}, "imaginary_wavenumber_per_cm": 248, "bonded_neighbours_Å": {"O93": "Ti82 1.96, Ti79 1.98, Ti83 1.99", "H94": "N120 1.02", "O95": "Si113 1.84, Ti80 2.13, Ti83 2.14, Ti75 2.18", "Si113": "H116 1.48, H115 1.51, H114 1.51, O95 1.84, N120 2.03", "N120": "H94 1.02, C121 1.52, C118 1.52, Si113 2.03"}, "bader_charges_e": {"O93": -1.25, "H94": 0.43, "O95": -1.48, "Si113": 2.92, "N120": -1.2}, "work_function_eV": 3.27, "dipole_e_Å": 1.36}, {"state": "intermediate 3", "is": "a minimum", "energy_eV": -1.28, "lengths_Å": {"H94–N120": 1.01, "Si113–O95": 1.67, "O93–H94": 3.21, "Si113–N120": 3.87}, "bonded_neighbours_Å": {"O93": "Ti79 1.96, Ti82 1.96, Ti83 1.98", "H94": "N120 1.01", "O95": "Si113 1.67, Ti80 2.14, Ti75 2.15, Ti83 2.15", "Si113": "H116 1.47, H114 1.48, H115 1.49, O95 1.67", "N120": "H94 1.01, C118 1.46, C121 1.47"}, "bader_charges_e": {"O93": -1.22, "H94": 0.36, "O95": -1.56, "Si113": 2.93, "N120": -1.05}, "work_function_eV": 3.76, "dipole_e_Å": 1.11}, {"state": "the path's end", "is": "a minimum", "energy_eV": -1.26, "lengths_Å": {"H94–N120": 1.01, "Si113–O95": 1.67, "O93–H94": 2.79, "Si113–N120": 4.77}, "bonded_neighbours_Å": {"O93": "Ti79 1.95, Ti82 1.97, Ti83 1.99", "H94": "N120 1.01", "O95": "Si113 1.67, Ti80 2.14, Ti75 2.15, Ti83 2.15", "Si113": "H116 1.47, H115 1.48, H114 1.48, O95 1.67", "N120": "H94 1.01, C121 1.46, C118 1.47"}, "bader_charges_e": {"O93": -1.22, "H94": 0.37, "O95": -1.56, "Si113": 2.93, "N120": -1.05}, "work_function_eV": 4.06, "dipole_e_Å": 0.95}, {"state": "the surface after the step", "is": "a minimum", "lengths_Å": {"Si113–O95": 1.66}, "stiff_vibrations_per_cm": [2203, 2209, 2279], "bonded_neighbours_Å": {"O93": "Ti79 1.95, Ti82 1.96, Ti83 1.98", "O95": "Si113 1.66, Ti80 2.15, Ti75 2.15, Ti83 2.16", "Si113": "H116 1.47, H114 1.48, H115 1.48, O95 1.66"}, "bader_charges_e": {"O93": -1.22, "O95": -1.56, "Si113": 2.94}, "work_function_eV": 3.71, "dipole_e_Å": 1.14}, {"state": "the leaving gas", "is": "a molecule of C₆H₁₅N", "lengths_Å": {"H94–N120": 1.02}, "stiff_vibrations_per_cm": [1308, 1337, 1346, 1493, 2903, 3010, 3468], "bonded_neighbours_Å": {"H94": "N120 1.02", "N120": "H94 1.02, C118 1.46, C121 1.46"}, "bader_charges_e": {"H94": 0.33, "N120": -1.04}, "homo_lumo_gap_eV": {"r²SCAN+rVV10": 5.03}}]}, "structures": {"about": "Positions in Å of the reacting groups and the atoms that hold them, with the vacuum along +z. The slab is periodic in its plane, so two bonded atoms may be printed a cell apart. The minima and saddles are r²SCAN+rVV10's.", "the path's start": "Ti75 3.37 11.94 14.25; Ti79 0.80 7.46 14.25; Ti80 0.90 10.38 14.24; Ti82 3.48 5.92 14.25; Ti83 3.48 9.01 14.26; O93 2.58 7.47 15.39; H94 2.55 7.51 16.41; O95 2.59 10.45 15.26; Si113 2.52 9.35 18.35; H114 2.41 9.72 19.80; H115 1.34 9.90 17.66; H116 3.78 9.93 17.82; C117 4.11 5.56 18.08; C118 4.04 7.07 18.25; C119 4.75 7.50 19.53; N120 2.64 7.61 18.10; C121 1.53 6.76 18.60; C122 1.59 6.47 20.10; C123 0.18 7.37 18.26; H124 3.74 5.03 18.96; H125 3.57 5.21 17.20; H126 5.16 5.28 17.94; H127 4.59 7.51 17.41; H128 4.26 7.11 20.42; H129 4.81 8.59 19.63; H130 5.77 7.12 19.52; H131 1.61 5.81 18.06; H132 1.58 7.40 20.68; H133 2.48 5.90 20.39; H134 0.71 5.88 20.39; H135 0.12 7.69 17.22; H136 -0.60 6.62 18.43; H137 -0.04 8.23 18.91", "saddle 1": "Ti75 3.36 11.94 14.25; Ti79 0.83 7.46 14.26; Ti80 0.90 10.38 14.24; Ti82 3.46 5.95 14.26; Ti83 3.47 8.98 14.26; O93 2.58 7.47 15.38; H94 2.55 7.54 16.61; O95 2.59 10.45 15.27; Si113 2.53 9.40 18.21; H114 2.43 9.63 19.68; H115 1.32 9.94 17.56; H116 3.78 10.00 17.71; C117 4.12 5.58 18.01; C118 4.06 7.10 18.10; C119 4.74 7.60 19.37; N120 2.65 7.64 17.89; C121 1.53 6.79 18.46; C122 1.64 6.54 19.96; C123 0.17 7.43 18.16; H124 3.78 5.09 18.92; H125 3.56 5.19 17.16; H126 5.17 5.30 17.86; H127 4.60 7.50 17.24; H128 4.23 7.28 20.27; H129 4.84 8.68 19.39; H130 5.75 7.18 19.39; H131 1.58 5.85 17.92; H132 1.65 7.48 20.51; H133 2.51 5.96 20.24; H134 0.76 5.98 20.28; H135 0.09 7.76 17.13; H136 -0.60 6.68 18.34; H137 -0.03 8.27 18.82", "saddle 2": "Ti75 3.37 11.93 14.25; Ti79 0.85 7.46 14.27; Ti80 0.90 10.39 14.23; Ti82 3.45 5.97 14.29; Ti83 3.46 8.96 14.25; O93 2.57 7.48 15.27; H94 2.14 8.41 16.80; O95 2.59 10.40 15.39; Si113 2.65 10.56 17.70; H114 2.68 10.78 19.19; H115 1.49 11.37 17.32; H116 4.04 10.85 17.33; C117 3.45 6.44 18.06; C118 3.69 7.94 17.98; C119 4.56 8.46 19.11; N120 2.37 8.72 17.77; C121 1.20 8.25 18.63; C122 1.50 8.20 20.12; C123 -0.03 9.12 18.37; H124 3.09 6.13 19.05; H125 2.76 6.09 17.30; H126 4.40 5.94 17.87; H127 4.22 8.14 17.04; H128 4.13 8.31 20.10; H129 4.82 9.51 18.99; H130 5.50 7.89 19.07; H131 0.99 7.25 18.27; H132 1.81 9.18 20.50; H133 2.25 7.46 20.38; H134 0.57 7.93 20.63; H135 -0.22 9.25 17.31; H136 -0.89 8.63 18.82; H137 0.07 10.10 18.85", "saddle 3": "Ti75 3.39 11.95 14.24; Ti79 0.85 7.45 14.26; Ti80 0.90 10.39 14.24; Ti82 3.45 5.98 14.31; Ti83 3.47 8.95 14.26; O93 2.57 7.46 15.24; H94 1.67 8.58 16.79; O95 2.58 10.41 15.55; Si113 2.99 10.63 17.33; H114 2.61 10.95 18.76; H115 3.17 12.09 17.02; H116 4.36 10.09 17.42; C117 2.32 6.43 18.15; C118 3.00 7.79 18.08; C119 3.85 8.06 19.32; N120 2.01 8.89 17.70; C121 0.76 8.97 18.55; C122 1.01 9.02 20.05; C123 -0.10 10.15 18.12; H124 1.71 6.33 19.06; H125 1.69 6.24 17.28; H126 3.09 5.66 18.18; H127 3.67 7.78 17.22; H128 3.37 7.73 20.24; H129 4.11 9.11 19.43; H130 4.78 7.50 19.21; H131 0.20 8.05 18.33; H132 1.70 9.82 20.32; H133 1.39 8.08 20.44; H134 0.06 9.22 20.55; H135 -0.34 10.08 17.06; H136 -1.04 10.13 18.67; H137 0.40 11.10 18.36", "the path's end": "Ti75 3.41 11.99 14.21; Ti79 0.85 7.47 14.33; Ti80 0.84 10.40 14.20; Ti82 3.46 5.97 14.31; Ti83 3.49 8.90 14.24; O93 2.58 7.46 15.25; H94 1.44 5.90 17.27; O95 2.58 10.44 15.45; Si113 2.57 10.33 17.11; H114 1.49 11.21 17.63; H115 3.87 10.84 17.62; H116 2.36 8.93 17.53; C117 3.79 4.30 18.23; C118 3.18 5.70 18.31; C119 3.73 6.46 19.52; N120 1.71 5.78 18.24; C121 0.91 4.70 18.81; C122 1.07 4.60 20.32; C123 -0.55 4.97 18.46; H124 3.63 3.72 19.14; H125 3.35 3.74 17.39; H126 4.87 4.38 18.08; H127 3.52 6.25 17.42; H128 3.48 5.96 20.46; H129 3.32 7.47 19.55; H130 4.82 6.52 19.46; H131 1.19 3.71 18.38; H132 0.84 5.56 20.78; H133 2.07 4.31 20.61; H134 0.38 3.85 20.72; H135 -0.70 5.05 17.38; H136 -1.20 4.18 18.84; H137 -0.86 5.92 18.90"}, "run_times": ["search for the step's paths with the learned potential PET-MAD and D3(BJ) (137 atoms): 3,875 s on 16 vCPUs (AMD EPYC).", "first guesses at the step's saddles with the learned potential PET-MAD and D3(BJ) (137 atoms): 337 s on 16 vCPUs (Intel Xeon).", "searches for saddles and their ends with a learned potential, and not DFT, 3 runs (137 atoms): 11 to 141 s each on one shared H100.", "turning groups about their bonds, with no energies: 3 s on 4 vCPUs (AMD EPYC).", "relaxations with a learned potential, and not DFT, 2 runs (115 to 137 atoms): 19 to 23 s each on one shared H100.", "checks of the proposed structures with the learned potential PET-MAD and D3(BJ), 2 runs (137 atoms): 129 to 373 s each on 8 vCPUs (AMD EPYC, Intel Xeon).", "r²SCAN+rVV10 relaxation in our DFT code, with the learned potential PET-MAD choosing the steps, 10 runs (112 to 137 atoms): 134 to 877 s each on 16 vCPUs (AMD EPYC, Intel Xeon).", "r²SCAN+rVV10 single point in our DFT code, with a search for lower electronic states, 18 runs (112 to 137 atoms): 546 to 2,348 s each on 16 vCPUs (AMD EPYC, AMD EPYC 9755, Intel Xeon, Intel Xeon 6975P-C).", "r²SCAN+rVV10 relaxation of a molecule in our DFT code, with the learned potential PET-MAD choosing the steps, 3 runs (22 to 25 atoms): 29 to 49 s each on 8 vCPUs (AMD EPYC, Intel Xeon).", "r²SCAN+rVV10 single point of a molecule in our DFT code, with a search for lower electronic states, 3 runs (22 to 25 atoms): 34 to 94 s each on 8 vCPUs (AMD EPYC, Intel Xeon).", "r²SCAN+rVV10 search for saddles and their ends in our DFT code, with the learned potential PET-MAD choosing the steps, 2 runs (137 atoms): 7,150 to 10,026 s each on 16 vCPUs (Intel Xeon).", "search for the lowest product with the learned potential PET-MAD and D3(BJ) (137 atoms): 252 s on 16 vCPUs (AMD EPYC).", "rev-vdW-DF2 single point in our DFT code, with a search for lower electronic states, 2 runs (112 to 115 atoms): 526 to 672 s each on 16 vCPUs (AMD EPYC, Intel Xeon Platinum 8488C).", "RPBE single point in our DFT code, with a search for lower electronic states, 2 runs (112 to 115 atoms): 374 to 677 s each on 16 vCPUs (AMD EPYC, Intel Xeon).", "rev-vdW-DF2 single point of a molecule in our DFT code, with a search for lower electronic states, 2 runs (22 to 25 atoms): 25 to 30 s each on 8 vCPUs (AMD EPYC).", "RPBE single point of a molecule in our DFT code, with a search for lower electronic states, 2 runs (22 to 25 atoms): 14 to 18 s each on 8 vCPUs (AMD EPYC).", "rev-vdW-DF2 single points on 7 structures in our DFT code, with a search for lower electronic states (137 atoms): 4,296 s on 16 vCPUs (Intel Xeon).", "RPBE single points on 7 structures in our DFT code, with a search for lower electronic states (137 atoms): 2,430 s on 16 vCPUs (AMD EPYC).", "r²SCAN+rVV10 force constants by finite differences in our DFT code, 8 runs (112 to 137 atoms): 1,773 to 12,682 s each on 16 vCPUs (AMD EPYC, Intel Xeon).", "r²SCAN+rVV10 force constants by finite differences in our DFT code, 2 runs (22 to 25 atoms): 144 to 403 s each on 8 vCPUs (AMD EPYC)."]}